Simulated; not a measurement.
{"formula": "Fe5Zn3", "space_group": "Pmm2", "property": "plasma frequency and Fermi velocity", "method": {"name": "r²SCAN", "program": "The DFT code and BoltzTraP2 26.3.1", "known_error": "In our tests on 28 metals, its plasma frequencies missed the measured ones by 13% in the median and were mostly too high, most of all in the magnets Fe and FeSn, at 1.7 and 2.6 times the measured."}, "notes": ["BoltzTraP2 interpolated the bands from 2223 irreducible k-points. The sums over the Fermi surface are at 300 K, without spin–orbit coupling. The plasma frequency is Drude's, unscreened. All electrons are taken to have one mean free path λ, which isn't calculated. Correlations that make electrons heavier are left out.", "These are the figures of the magnetic order that is given, and can change much with that order.", "The remaining notes are on the crystal's structure and ground state.", "r²SCAN puts the magnetic metals Cr, Fe and Co too low in energy beside many of their compounds, so one that has been made can seem unstable, most of all where that element is among its competing phases.", "r²SCAN can give a metal moments that are too large, or that the real one lacks, and can choose the wrong order."], "caution": "The crystal's structure or ground state is in some doubt; see the notes after the results.", "structure": {"cell": {"a": 3.322, "b": 5.454, "c": 5.528}, "sites": [["Fe", "1a", 0, 0, 0.0031], ["Fe", "1a", 0, 0, 0.4792], ["Fe", "1b", 0, 0.5, 0], ["Fe", "2h", 0.5, 0.2468, 0.2361], ["Zn", "1b", 0, 0.5, 0.484], ["Zn", "2h", 0.5, 0.2466, 0.7424]], "relaxed_in": "r²SCAN", "starting_structure": "a calculated one from the Alexandria database"}, "values": {"plasma_frequency_eV": 5.46, "rms_fermi_velocity_1e5_m_per_s": 5.89, "resistivity_times_mean_free_path_1e-16_ohm_m2": 12.9, "lowest_plasma_frequency_eV": 5.38, "highest_plasma_frequency_eV": 5.52, "resistivity_times_mean_free_path_along_best_axis_1e-16_ohm_m2": 12.3, "resistivity_times_mean_free_path_along_worst_axis_1e-16_ohm_m2": 14.2, "spin_polarisation_of_current_percent": 86}, "ground_state": {"method": "r²SCAN", "program": "dft", "energy_above_hull_meV_per_atom": 46, "magnetic_order": "ferromagnetic"}, "notes_on_the_results": {"notes": ["The plasma frequency is 5.52 eV along c, 5.50 along b and 5.38 along a, with a root mean square of 5.46.", "The resistivity times λ is 12.3 × 10⁻¹⁶ Ω m² along a, 12.5 along b and 14.2 along c, with a harmonic mean of 12.9.", "The mean plasma frequency is 5.27 eV for the majority spin and 1.43 eV for the minority spin, which add in squares. In these sums the two spins have 0.15 and 0.27 states per eV and atom, with root-mean-square velocities of 9.57 and 1.92 × 10⁵ m/s. With one relaxation time, the current's spin polarisation is 86%, in favour of the majority spin.", "The remaining notes are on the crystal's structure and ground state.", "The crystal's relaxation moved far from the starting structure.", "Another structure of this formula, one from Alexandria in space group Cmmm, lies 25 meV per atom below the crystal."]}, "run_times": {"this_property": ["r²SCAN single point with band energies, 12 runs (8 atoms, 924 k-points, spin-polarised): from 22 s (bands at 445 k-points) to 73 s (bands at 320 k-points) on 16 vCPUs, summing to 9.8 min.", "BoltzTraP2, band interpolation and Boltzmann transport, 4 runs (8 atoms, 13 bands): from 23 s (141 irreducible k-points) to 48 s (340 irreducible k-points) on 4 vCPUs, summing to 2.4 min.", "Together these used 2.8 vCPU-hours."]}}